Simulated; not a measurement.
{"formula": "CaMg3Bi3", "space_group": "R-3", "property": "band gap", "method": {"name": "HSE06, without phonons or spin–orbit coupling, but for the values that name the coupling", "program": "dft", "known_error": "In our tests HSE06 closed several narrow gaps, of up to 0.3 eV, and an optical one of 0.75 eV. A zero can also be false where the real crystal has a lower symmetry."}, "structure": {"cell": {"a": 8.201, "c": 22.404}, "sites": [["Ca", "6c", 0, 0, 0.1662], ["Mg", "18f", -0.0003, 0.336, 0.3773], ["Bi", "18f", -0.0008, 0.3268, 0.5772]], "relaxed_in": "r²SCAN+rVV10", "starting_structure": "a calculated one from the Alexandria database"}, "values": {"band_gap_eV": 0.0, "band_gap_with_spin_orbit_eV": 0.0}, "ground_state": {"method": "r²SCAN+rVV10", "program": "dft", "energy_above_hull_meV_per_atom": 107, "band_gap_eV": 0.0, "band_gap_with_spin_orbit_eV": 0.0, "magnetic_order": "none"}, "notes_on_the_results": {"notes": ["When HSE06 is made self-consistent with spin–orbit coupling, there is still no gap.", "The remaining notes are on the crystal's structure and ground state.", "Spin–orbit coupling takes the ground state's density of states at the Fermi level from 0.49 to 0.32 per eV per atom."]}, "run_times": {"this_property": ["HSE06 single point with band energies (14 atoms, 50 k-points, bands at 6 k-points): 68 s on 16 vCPUs (Intel Xeon).", "r²SCAN+SOC single point with band energies (14 atoms, 4×4×4 k-mesh, with a search for the band edges over many further k-points): 20 s on 16 vCPUs (Intel Xeon).", "HSE06+SOC single point with band energies (14 atoms, 50 k-points, bands at 2 k-points): 7.1 min on 16 vCPUs (Intel Xeon).", "r²SCAN single point (14 atoms, 25 k-points): 11 s on 4 vCPUs (Intel Xeon).", "r²SCAN single point (14 atoms, 6×6×6 k-mesh): 27 s on 16 vCPUs (Intel Xeon).", "r²SCAN single point with band energies (14 atoms, 100 k-points, bands at 90 k-points): 14 s on 16 vCPUs (Intel Xeon).", "Together these used 2.5 vCPU-hours."]}}